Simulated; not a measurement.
{"formula": "Tl2AgIrCl6", "space_group": "Fm-3m", "property": "Mössbauer parameters", "of": {"nucleus": "193Ir"}, "method": {"name": "r²SCAN+rVV10", "program": "dft", "known_error": "In our tests its isomer shifts missed 7 measured ones by 0.12 mm/s on average, of a range of 2.5, but none was in an alloy."}, "notes": ["The parameters are for atoms at rest. They are calculated with harder PAW data than usual. Velocities are for the γ ray of 73 keV.", "The isomer shift is against Ir metal, from the density at the nucleus by a straight line that is fitted to the measured shifts of 7 sites. So few sites make the known error itself unsure, and five of them are complex ions, which we calculated in salts of our own choice.", "The values leave out spin–orbit coupling.", "The remaining notes are on the crystal's structure and ground state.", "r²SCAN+rVV10 puts Cu's and Ag's filled d levels too high, so such a compound's gap is typically 1 to 2 eV too narrow, and can close.", "With spin–orbit coupling a gap in r²SCAN+rVV10 is usually too narrow, so it needn't be nearer the real one than the gap without."], "values": {"sites": {"Ir": {"isomer_shift_mm_per_s": -2.07, "quadrupole_splitting_mm_per_s": 0}}}, "structure": {"cell": {"a": 9.929}, "sites": [["Tl", "8c", 0.25, 0.25, 0.25], ["Ag", "4a", 0, 0, 0], ["Ir", "4b", 0.5, 0.5, 0.5], ["Cl", "24e", 0.2635, 0, 0]], "relaxed_in": "r²SCAN+rVV10", "starting_structure": "a calculated one from the Alexandria database"}, "ground_state": {"method": "r²SCAN+rVV10", "program": "dft", "energy_above_hull_meV_per_atom": 18, "magnetic_order": "none"}, "notes_on_the_results": {"notes": ["By Löwdin's projections, Ir's d orbitals hold 7.68 electrons. These counts move charge from anions to cations, so they compare only between sites with like neighbours, and to about 0.03 electron."]}, "run_times": {"this_property": ["r²SCAN+rVV10 single point with electric field gradients (10 atoms, 6×6×6 k-mesh, 800 eV cutoff): 51 s on 4 vCPUs (Intel Xeon).", "r²SCAN+rVV10 single point (10 atoms, 6×6×6 k-mesh): 16 s on 4 vCPUs (Intel Xeon).", "Together these used 4.5 vCPU-minutes."]}}